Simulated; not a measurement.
{"step": "CHCHCHCH(C)O* + O* → CHCCHCH(C)O* + OH*", "face": "Mo(111)", "about": "Part of a network of reactions for the thermal atomic layer deposition of Mo on itself. The slab was cut from the crystal at rev-vdW-DF2's lattice (a = 3.149 Å), and is 9.7 Å thick, with its lowest 50% of atoms held. In rev-vdW-DF2 its surface energy is 8% above that of the lowest face that was tried, (110). In rev-vdW-DF2's tests of this slab with Cl, CO and an adatom, a finer k-mesh than the energies' moved an energy of adsorption by up to 0.03 eV (1.5%), a wider cell (where the site was the same) by 0.010 eV (0.6%), and more held layers by 0.06 eV (3.7%), where the percentages are of those energies' mean size.", "method": "Plane-wave PAW DFT in our DFT code. rev-vdW-DF2 made the structures and vibrations, from starts that learned potentials proposed, and r²SCAN+rVV10, optB88-vdW and RPBE are single points on those structures. optB88-vdW is close kin to rev-vdW-DF2, so their agreement shows little, and RPBE has no dispersion, so it binds large fragments too weakly. A star marks what is adsorbed. Each fragment is alone in its cell on a clean face, where a film that grows is crowded and rough. Energies are electronic, with no zero-point energy unless they say so. The slab is Mo84, with its lowest 42 atoms held, in a cell of 1.20 nm² by 25 Å, with a dipole correction. Its k-mesh is 2×2 shifted for structures and 3×3 shifted for energies, which are extrapolated from a Gaussian smearing of 0.2 eV. Each energy had a search for lower electronic states. rev-vdW-DF2's also tested for a magnet, and the other methods have spin only where it found one. Wavenumbers are with the slab held still, so by the reduced mass the stretch of a bond to one of its atoms is too low, by up to about half where that atom is much the lighter. Reactants and products are each at their lowest found, and apart, from runs that aren't among those timed here. Atoms count as bonded within 1.22 times the sum of their covalent radii plus 0.1 Å, and hollows of different stacking aren't told apart.", "search": "The learned potential PET-MAD began 18 scans and 40 guesses with the bonds half made, and refined the lowest, which it also tried at 24 other places. Another learned potential climbed from 32 copies of the lowest tops. DFT tried 2 of the lowest paths, and a lower one may exist. Moves between sites and conformers are taken to be faster than the step. One calculator jumped between all these structures, which is the likely cause of any warning on its trajectory's energy.", "known_errors": ["Against 15 barriers of small molecules on Ru, Rh, Ir and NiAl, derived from measurements (three are those of functionals that match molecular beams, one of them RPBE), the mean absolute error was 0.41 eV (46% of the mean size) in rev-vdW-DF2, 0.50 (55%) in r²SCAN+rVV10, 0.35 (39%) in optB88-vdW and 0.16 (18%) in RPBE. On average rev-vdW-DF2 put the 7 from the gas 0.56 eV (77%) too low, the 5 splittings on the surface 0.29 eV (31%) too low and the 3 recombinations 0.28 eV (22%) too high. In rev-vdW-DF2, 29 differences between them of over 0.2 eV (0.87 on average) were 58% off, and 86% had the right sign. So rev-vdW-DF2 missed our pass mark (0.2 eV and 25%, with differences under 50% off and 85% right in sign). RPBE met it. Trends between faces are barely tested. No measured case had a halogen, a precursor or a large ligand, or was on Mo or a silicide.", "A random 162 steps were searched again on PET-MAD alone, about three times as hard and from another seed. In rev-vdW-DF2 its top was over 0.1 eV lower (about 14% of a typical barrier) in 24, and that much higher in 11. Only 10 of the lower ones were converged saddles that lead to the products, and those were at most 0.5 eV lower.", "As a test of the program alone, VASP made r²SCAN+rVV10 single points on the same structures for 1099 steps of smaller fragments without spin. Its barriers differed from our DFT code's by a mean 0.004 eV (0.6% of their mean size), and by at most 0.03."], "outcome": "The top is a saddle that was converged on DFT's forces, with a negative curvature along its mode. DFT relaxations from its two sides gave the structures before and after it. Those could stop at 0.05 eV/Å, so either may be a shelf and no true minimum.", "top_above_the_reactants_eV": {"rev-vdW-DF2": 1.66, "r²SCAN+rVV10": 1.66, "optB88-vdW": 1.77, "RPBE": 1.67, "range": "0.11 eV, 7% of their mean size (0.11 eV without RPBE)"}, "reaction_energy_eV": {"rev-vdW-DF2": 0.65, "r²SCAN+rVV10": 0.64, "optB88-vdW": 0.7, "RPBE": 0.5, "range": "0.20 eV, 32% of their mean size (0.06 eV without RPBE)", "signs": "agree"}, "rates": {"about": "By transition-state theory, at kT/h over the highest in free energy of the top and the two sides, with no tunnelling, diffusion or count of equivalent paths. Where two fragments meet, a constant is per site, and is to be multiplied by both coverages. The adsorbate's atoms vibrate harmonically on a rigid slab, with imaginary modes and those under 50 cm⁻¹ raised to that, which understates the entropy of what is loosely bound.", "°C": [200, 300, 400], "forward": {"rev-vdW-DF2_zero_point_change_to_the_top_eV": -0.17, "rev-vdW-DF2_prefactor_over_the_top_at_300_°C_per_s": "8.4e+12", "log10_rate_constant_per_s": {"rev-vdW-DF2": [-3.0, -0.1, 1.9], "r²SCAN+rVV10": [-3.0, -0.1, 1.9], "optB88-vdW": [-4.2, -1.1, 1.0], "RPBE": [-3.1, -0.3, 1.7], "range": [1.2, 1.0, 0.9], "range_without_RPBE": [1.2, 1.0, 0.9]}}, "backward": {"rev-vdW-DF2_zero_point_change_to_the_top_eV": -0.13, "rev-vdW-DF2_prefactor_over_the_top_at_300_°C_per_s": "2.5e+12", "log10_rate_constant_per_s": {"rev-vdW-DF2": [3.1, 4.7, 5.8], "r²SCAN+rVV10": [3.0, 4.6, 5.8], "optB88-vdW": [2.4, 4.2, 5.4], "RPBE": [1.3, 3.2, 4.6], "range": [1.8, 1.5, 1.2], "range_without_RPBE": [0.7, 0.5, 0.4]}}}, "in_rev-vdW-DF2": {"apart": {"CHCHCHCH(C)O*": "C to 4 Mo; C to 1 Mo (×2); O to 2 Mo; C to 2 Mo (×2)", "O*": "O to 4 Mo", "CHCCHCH(C)O*": "C to 4 Mo; C to 1 Mo (×2); O to 2 Mo; C to 3 Mo (×2)", "OH*": "O to 2 Mo"}, "along_the_path": {"before": {"eV_against_the_top_on_the_structures_mesh": -1.34, "parting_C7–H8_Å": 1.12, "forming_H8–O11_Å": 2.48, "bonded": "C to 4 Mo; O to 2 Mo (×2); C to 2 Mo (×3)"}, "top": {"eV_against_the_top_on_the_structures_mesh": 0.0, "parting_C7–H8_Å": 1.5, "forming_H8–O11_Å": 1.25, "bonded": "C to 4 Mo; O to 2 Mo (×2); C to 2 Mo (×3); H to 1 Mo"}, "after": {"eV_against_the_top_on_the_structures_mesh": -0.84, "parting_C7–H8_Å": 2.92, "forming_H8–O11_Å": 0.98, "bonded": "C to 4 Mo; O to 2 Mo (×2); C to 2 Mo (×3)"}}, "at_the_top": {"bonds_to_the_slab_Å": {"C1–Mo(s)": [2.18, 2.19, 2.19, 2.23], "O4–Mo(s)": [2.14, 2.17], "C5–Mo(s)": [2.39, 2.4], "C7–Mo(s)": [2.23, 2.26], "H8–Mo(s)": [1.95], "C9–Mo(s)": [2.08, 2.27], "O11–Mo(s)": [2.05, 2.07]}, "own_bonds_Å": {"C1–C2": 1.53, "C2–O4": 1.49, "C2–C5": 1.53, "C5–C7": 1.46, "C7–C9": 1.42, "H8–O11": 1.25}, "bader_charge_e": -3.52, "bader_charges_e": {"C1": -0.98, "C2": 0.41, "O4": -1.05, "C5": -0.28, "C7": -0.45, "C9": -0.56, "O11": -1.09}, "work_function_eV": {"clean": 4.27, "with_it": 4.27}, "d_band_centre_of_the_bonded_atoms_when_clean_eV": -0.17, "largest_move_of_a_slab_atom_Å": 0.22, "wavenumbers_cm-1": "1542i 157 213 252 275 311 347 372 383 393 399 484 500 501 552 568 655 668 761 800 896 981 1026 1077 1108 1168 1195 1212 1286 1539 2667 2861 2869", "structure_Å": "C1 0.00 0.00 0.46; C2 -0.77 -0.75 1.55; H3 -0.67 -0.26 2.55; O4 -2.22 -0.76 1.24; C5 -0.37 -2.22 1.57; H6 -0.94 -2.85 2.28; C7 1.05 -2.56 1.47; H8 2.44 -2.05 1.68; C9 1.42 -3.92 1.26; H10 2.52 -4.11 1.35; O11 3.55 -1.71 1.21; Mo(s) -0.53 -0.67 -1.56; Mo(s) 1.22 1.41 -0.67; Mo(s) -1.33 1.74 0.02; Mo(s) 1.94 -0.97 0.14; Mo(s) -3.11 -0.18 -0.66; Mo(s) -2.20 -2.55 0.07; Mo(s) 0.30 -3.12 -0.55; Mo(s) 1.16 -5.63 0.11; Mo(s) 4.52 -1.59 -0.59"}}, "run_times": ["a search for a fragment's poses with the learned potential PET-MAD (94 atoms): 378 s on 16 vCPUs (Intel Xeon).", "a search for a step's saddles with the learned potential PET-MAD (95 atoms): 1,461 s on 16 vCPUs (Intel Xeon).", "rev-vdW-DF2 search for a saddle and its ends in our DFT code, with the learned potential PET-MAD choosing the steps (95 atoms): 1,063 s on 16 vCPUs (AMD EPYC).", "rev-vdW-DF2 relaxation of a slab in our DFT code (84 atoms): 71 s on 16 vCPUs (Intel Xeon).", "rev-vdW-DF2 single point on a slab in our DFT code, with a search for lower electronic states, 3 runs (84 to 95 atoms): 55 to 929 s each on 16 vCPUs (AMD EPYC, Intel Xeon).", "r²SCAN+rVV10 single point on a slab in our DFT code, with a search for lower electronic states, 2 runs (84 to 95 atoms): 183 to 625 s each on 16 vCPUs (AMD EPYC, Intel Xeon).", "optB88-vdW single point on a slab in our DFT code, with a search for lower electronic states, 2 runs (84 to 95 atoms): 81 to 92 s each on 16 vCPUs (AMD EPYC, Intel Xeon).", "RPBE single point on a slab in our DFT code, with a search for lower electronic states, 2 runs (84 to 95 atoms): 91 to 168 s each on 16 vCPUs (Intel Xeon).", "searches for saddles and their ends with a learned potential, and not DFT (95 atoms): 21 s on one shared H100.", "rev-vdW-DF2 force constants of an adsorbate by finite differences in our DFT code, 2 runs (95 atoms): 821 to 1,253 s each on 16 vCPUs (AMD EPYC, Intel Xeon)."]}